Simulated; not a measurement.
{"step": "Sc(N(CH3)2)2* → Sc(CH3NCH2)(N(CH3)2)* + H*", "face": "ScSi(010)", "about": "Part of a network of reactions for the thermal atomic layer deposition of ScSi on itself. The slab was cut from the crystal at rev-vdW-DF2's lattice (a = 3.975, b = 9.870, c = 3.658 Å), and is 7.6 Å thick, with its lowest 50% of atoms held and Sc and Si outermost. In rev-vdW-DF2 it had the lowest surface energy of 26 endings of 9 low-index faces that aren't polar, each in its smallest cell, at chemical potentials midway between those of the film's equilibria with its two neighbouring solids. In rev-vdW-DF2's tests of this slab with Cl, CO and an adatom, a finer k-mesh than the energies' moved an energy of adsorption by up to 0.01 eV (0.6%), a wider cell (where the site was the same) by 0.007 eV (0.3%), and more held layers by 0.02 eV (1.1%), where the percentages are of those energies' mean size. Its low work function can bring the program's warning of density in the vacuum, but 7.5 Å more vacuum moved the energies of HN(CH₃)₂, CH₃ and Br by at most 0.001 eV (0.1% of their binding).", "method": "Plane-wave PAW DFT in our DFT code. rev-vdW-DF2 made the structures and vibrations, from starts that learned potentials proposed, and r²SCAN+rVV10, optB88-vdW and RPBE are single points on those structures. optB88-vdW is close kin to rev-vdW-DF2, so their agreement shows little, and RPBE has no dispersion, so it binds large fragments too weakly. A star marks what is adsorbed. Each fragment is alone in its cell on a clean face, where a film that grows is crowded and rough. Energies are electronic, with no zero-point energy unless they say so. The slab is Sc32Si32, with its lowest 32 atoms held, in a cell of 1.16 nm² by 25 Å, with a dipole correction. Its k-mesh is 2×2 shifted for structures and 3×3 for energies, which are extrapolated from a Gaussian smearing of 0.2 eV. Each energy had a search for lower electronic states. rev-vdW-DF2's also tested for a magnet, and the other methods have spin only where it found one. Wavenumbers are with the slab held still, so by the reduced mass the stretch of a bond to one of its atoms is too low, by up to about half where that atom is much the lighter. Reactants and products are each at their lowest found, and apart, from runs that aren't among those timed here. Atoms count as bonded within 1.22 times the sum of their covalent radii plus 0.1 Å, and hollows of different stacking aren't told apart.", "search": "The learned potential PET-MAD began 18 scans and 40 guesses with the bonds half made, and refined the lowest, which it also tried at 24 other places. Another learned potential climbed from 32 copies of the lowest tops. DFT tried 4 of the lowest paths, and a lower one may exist. Moves between sites and conformers are taken to be faster than the step. One calculator jumped between all these structures, which is the likely cause of any warning on its trajectory's energy.", "known_errors": ["Against 15 barriers of small molecules on Ru, Rh, Ir and NiAl, derived from measurements (three are those of functionals that match molecular beams, one of them RPBE), the mean absolute error was 0.41 eV (46% of the mean size) in rev-vdW-DF2, 0.50 (55%) in r²SCAN+rVV10, 0.35 (39%) in optB88-vdW and 0.16 (18%) in RPBE. On average rev-vdW-DF2 put the 7 from the gas 0.56 eV (77%) too low, the 5 splittings on the surface 0.29 eV (31%) too low and the 3 recombinations 0.28 eV (22%) too high. In rev-vdW-DF2, 29 differences between them of over 0.2 eV (0.87 on average) were 58% off, and 86% had the right sign. So rev-vdW-DF2 missed our pass mark (0.2 eV and 25%, with differences under 50% off and 85% right in sign). RPBE met it. Trends between faces are barely tested. No measured case had a halogen, a precursor or a large ligand, or was on Mo or a silicide.", "In all 26 whole reactions that were checked against tabulated enthalpies (of metal halides, carbonyls and RuO₄), all four methods put the way from the gaseous precursor to the film too far uphill, by a mean 1.6 to 1.9 eV a molecule (47% to 57% of the mean size). Their spread doesn't show this error, and how it's shared among the steps is unknown.", "A random 162 steps were searched again on PET-MAD alone, about three times as hard and from another seed. In rev-vdW-DF2 its top was over 0.1 eV lower (about 14% of a typical barrier) in 24, and that much higher in 11. Only 10 of the lower ones were converged saddles that lead to the products, and those were at most 0.5 eV lower.", "As a test of the program alone, VASP made r²SCAN+rVV10 single points on the same structures for 1099 steps of smaller fragments without spin. Its barriers differed from our DFT code's by a mean 0.004 eV (0.6% of their mean size), and by at most 0.03."], "outcome": "The top is a saddle that was converged on DFT's forces, with a negative curvature along its mode. DFT relaxations from its two sides gave the structures before and after it. Those could stop at 0.05 eV/Å, so either may be a shelf and no true minimum.", "top_above_the_reactants_eV": {"rev-vdW-DF2": 0.54, "r²SCAN+rVV10": 0.67, "optB88-vdW": 0.55, "RPBE": 0.64, "range": "0.13 eV, 22% of their mean size (0.13 eV without RPBE)"}, "reaction_energy_eV": {"rev-vdW-DF2": -0.44, "r²SCAN+rVV10": -0.5, "optB88-vdW": -0.49, "RPBE": -0.41, "range": "0.09 eV, 20% of their mean size (0.06 eV without RPBE)", "signs": "agree"}, "rates": {"about": "By transition-state theory, at kT/h over the highest in free energy of the top and the two sides, with no tunnelling, diffusion or count of equivalent paths. Where two fragments meet, a constant is per site, and is to be multiplied by both coverages. The adsorbate's atoms vibrate harmonically on a rigid slab, with imaginary modes and those under 50 cm⁻¹ raised to that, which understates the entropy of what is loosely bound.", "°C": [200, 300, 400], "forward": {"rev-vdW-DF2_zero_point_change_to_the_top_eV": -0.16, "rev-vdW-DF2_prefactor_over_the_top_at_300_°C_per_s": "5.4e+12", "log10_rate_constant_per_s": {"rev-vdW-DF2": [8.7, 9.4, 10.0], "r²SCAN+rVV10": [7.3, 8.3, 9.0], "optB88-vdW": [8.6, 9.3, 9.9], "RPBE": [7.6, 8.6, 9.2], "range": [1.4, 1.1, 1.0], "range_without_RPBE": [1.4, 1.1, 1.0]}}, "backward": {"rev-vdW-DF2_zero_point_change_to_the_top_eV": 0.04, "rev-vdW-DF2_prefactor_over_the_top_at_300_°C_per_s": "4.9e+12", "log10_rate_constant_per_s": {"rev-vdW-DF2": [1.8, 3.7, 5.0], "r²SCAN+rVV10": [-0.2, 2.1, 3.6], "optB88-vdW": [1.1, 3.1, 4.6], "RPBE": [1.1, 3.1, 4.6], "range": [2.0, 1.6, 1.4], "range_without_RPBE": [2.0, 1.6, 1.4]}}}, "in_rev-vdW-DF2": {"apart": {"Sc(N(CH3)2)2*": "Sc to 4 Sc and 1 Si; N to 1 Sc (×2)", "Sc(CH3NCH2)(N(CH3)2)*": "Sc to 4 Sc and 1 Si; C to 1 Sc; N to 1 Sc (×2)", "H*": "H to 2 Sc"}, "along_the_path": {"before": {"eV_against_the_top_on_the_structures_mesh": -0.54, "parting_C7–H9_Å": 1.13, "bonded": "Sc to 4 Sc and 1 Si; N to 1 Sc (×2)"}, "top": {"eV_against_the_top_on_the_structures_mesh": 0.0, "parting_C7–H9_Å": 1.59, "bonded": "Sc to 4 Sc and 1 Si; N to 1 Sc (×2); H to 1 Sc"}, "after": {"eV_against_the_top_on_the_structures_mesh": -1.66, "parting_C7–H9_Å": 3.36, "bonded": "Sc to 4 Sc and 1 Si; N to 1 Sc (×2); C to 1 Sc; H to 1 Sc"}}, "at_the_top": {"bonds_to_the_slab_Å": {"Sc1–Si(s)": [2.59], "Sc1–Sc(s)": [3.16, 3.22, 3.39, 3.41], "N6–Sc(s)": [2.23], "H9–Sc(s)": [2.19], "N15–Sc(s)": [2.25]}, "own_bonds_Å": {"Sc1–N6": 2.17, "C2–N6": 1.47, "Sc1–C7": 2.35, "N6–C7": 1.42, "Sc1–H9": 1.97, "Sc1–N15": 2.18, "C11–N15": 1.46, "Sc1–C16": 2.62, "N15–C16": 1.46}, "bader_charge_e": -0.66, "bader_charges_e": {"Sc1": 1.35, "C2": 0.32, "N6": -1.22, "C7": 0.15, "C11": 0.32, "N15": -1.21, "C16": 0.27}, "work_function_eV": {"clean": 2.93, "with_it": 2.7}, "d_band_centre_of_the_bonded_atoms_when_clean_eV": 1.38, "largest_move_of_a_slab_atom_Å": 0.18, "wavenumbers_cm-1": "1049i 57 70 79 105 123 139 157 169 197 204 211 217 238 240 270 330 377 387 460 479 550 870 887 932 1033 1041 1068 1068 1090 1107 1119 1162 1168 1193 1358 1383 1390 1399 1406 1411 1418 1432 1441 1449 1480 2647 2828 2836 2841 2864 2873 2881 2901 2923 2960 2963", "structure_Å": "Sc1 0.00 0.00 2.04; C2 0.14 -2.80 3.34; H3 -0.45 -3.67 3.70; H4 1.12 -3.17 2.99; H5 0.33 -2.16 4.23; N6 -0.55 -2.09 2.26; C7 -1.76 -1.44 2.64; H8 -1.88 -1.28 3.73; H9 -1.96 0.06 2.17; H10 -2.68 -1.84 2.20; C11 3.07 -0.73 3.10; H12 4.09 -0.29 3.17; H13 3.16 -1.69 2.58; H14 2.72 -0.92 4.13; N15 2.15 0.15 2.37; C16 1.96 1.40 3.09; H17 2.75 2.16 2.91; H18 1.03 1.93 2.74; H19 1.87 1.25 4.18; Si(s) -0.17 0.07 -0.54; Sc(s) 2.53 0.10 0.15; Sc(s) -2.81 0.09 0.15; Sc(s) -0.05 -2.60 0.15; Sc(s) -0.46 2.73 0.06"}}, "run_times": ["a search for a fragment's poses with the learned potential PET-MAD (83 atoms): 487 s on 16 vCPUs (Intel Xeon).", "a search for a step's saddles with the learned potential PET-MAD (83 atoms): 1,236 s on 16 vCPUs (AMD EPYC).", "rev-vdW-DF2 search for a saddle and its ends in our DFT code, with the learned potential PET-MAD choosing the steps, 2 runs (83 atoms): 850 to 1,122 s each on 16 vCPUs (Intel Xeon).", "rev-vdW-DF2 relaxation of a slab in our DFT code (64 atoms): 66 s on 16 vCPUs (Intel Xeon).", "rev-vdW-DF2 single point on a slab in our DFT code, with a search for lower electronic states, 3 runs (64 to 83 atoms): 26 to 794 s each on 16 vCPUs (AMD EPYC, Intel Xeon).", "r²SCAN+rVV10 single point on a slab in our DFT code, with a search for lower electronic states, 2 runs (64 to 83 atoms): 99 to 122 s each on 16 vCPUs (AMD EPYC).", "optB88-vdW single point on a slab in our DFT code, with a search for lower electronic states, 2 runs (64 to 83 atoms): 34 to 107 s each on 16 vCPUs (AMD EPYC, Intel Xeon).", "RPBE single point on a slab in our DFT code, with a search for lower electronic states, 2 runs (64 to 83 atoms): 48 to 57 s each on 16 vCPUs (Intel Xeon).", "searches for saddles and their ends with a learned potential, and not DFT (83 atoms): 21 s on one shared H100.", "rev-vdW-DF2 force constants of an adsorbate by finite differences in our DFT code, 4 runs (83 atoms): 338 to 560 s each on 16 vCPUs (AMD EPYC, Intel Xeon)."]}